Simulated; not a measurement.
{"formula": "Rb2SnBrCl5", "space_group": "I4mm", "property": "spin–orbit splittings at the band edges", "method": {"name": "r²SCAN with spin–orbit coupling", "program": "dft", "known_error": "In our tests on 11 semiconductors with no atom heavier than tellurium, r²SCAN's split-off energies were typically 5% under the measured ones (in Carrier and Wei, arXiv:cond-mat/0403409), while its gaps are usually too narrow, and its spin splittings have had only one test against measurement (Sakano et al., arXiv:1205.3005)."}, "notes": ["The bands, and so the gap, were made self-consistent with spin–orbit coupling, with no atom moved.", "The remaining notes are on the crystal's structure and ground state.", "The gap of a halide in r²SCAN+rVV10 is typically 25 to 35% too narrow, by our tests."], "values": {"r²SCAN_gap_without_the_coupling_eV": 2.54, "r²SCAN_gap_with_the_coupling_eV": 2.44, "valence_top_at": "Γ", "conduction_bottom_at": "Γ", "valence_spin_splitting_meV": 0, "valence_spin_splitting_coefficient_α_eV_Å": "under 0.05", "conduction_spin_splitting_meV": 0, "conduction_spin_splitting_coefficient_α_eV_Å": "under 0.05"}, "structure": {"cell": {"a": 7.16, "c": 10.134}, "sites": [["Rb", "4b", 0, 0.5, 0], ["Sn", "2a", 0, 0, 0.2499], ["Br", "2a", 0, 0, 0.5057], ["Cl", "2a", 0, 0, 0.0087], ["Cl", "8c", 0.2417, 0.2417, 0.2503]], "relaxed_in": "r²SCAN+rVV10", "starting_structure": "a calculated one from the Alexandria database"}, "ground_state": {"method": "r²SCAN+rVV10", "program": "dft", "energy_above_hull_meV_per_atom": 4, "magnetic_order": "none"}, "notes_on_the_results": {"notes": ["Without the coupling, neither edge is a threefold level that lies clear of the other bands, so no split-off energy is given.", "Spins at the valence edge: the band's two branches lie within 1 meV of each other. Near Γ they have no splitting that is linear in k, or one with a coefficient under 0.05 eV Å. The fit gives about 0.011, which is too small to be resolved here.", "Spins at the conduction edge: the band's two branches lie within 1 meV of each other. Near Γ they have no splitting that is linear in k, or one with a coefficient under 0.05 eV Å. The fit gives about 0.025, which is too small to be resolved here."]}, "run_times": {"this_property": ["r²SCAN single point, 2 runs (9 atoms): 6 s (75 k-points) and 19 s (144 k-points) on 4 vCPUs (Intel Xeon).", "r²SCAN single point with band energies, 2 runs (9 atoms, 75 k-points): 6 s (bands at 3 k-points) and 26 s (bands at 42 k-points) on 4 vCPUs (Intel Xeon).", "r²SCAN+SOC single point with band energies (9 atoms, 75 k-points, with a search for the band edges over many further k-points): 25 s on 16 vCPUs (AMD EPYC).", "Together these used 10 vCPU-minutes."]}}